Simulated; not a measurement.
{"material": "amorphous Ni₈₂P₁₈", "nominal_atomic_percent": {"Ni": 82.0, "P": 18.0}, "how_its_cells_were_made": "The learned potential PET-MAD-S 1.6 cooled 6 melts of about 100 atoms (starting temperature 1400 to 1800 K) at 16 to 19 K/ps, with its pressure corrected to DFT's, to 45% of their starting temperature, and then to 300 K in a few ps. VASP, in r²SCAN at one k-point, with collinear spin from a ferromagnetic start, then relaxed each glass's atoms and volume at 0 K. So fast a quench leaves more disorder than a real glass has, and the composition may really crystallise or unmix.", "cell": "Number 1 of 6. One cell's values scatter about the glass's.", "atoms_in_the_cell": {"Ni": 82, "P": 18}, "structure": {"method": "A learned potential's quench, relaxed in r²SCAN by VASP.", "cubic_cell_side_angstrom": 10.243, "positions_angstrom": {"Ni": [[3.62, 0.38, 1.92], [4.89, 3.79, 6.98], [0.2, 0.52, 4.29], [2.76, 9.86, 4.26], [7.22, 3.42, 1.54], [4.78, 4.21, 4.58], [5.57, 1.1, 7.35], [1.25, 9.97, 2.21], [8.81, 5.64, 1.6], [8.99, 0.17, 2.12], [8.88, 4.01, 3.36], [5.08, 9.42, 5.74], [0.47, 2.85, 6.71], [0.31, 5.45, 0.04], [2.7, 1.81, 3.57], [0.29, 6.94, 6.42], [1.49, 5.58, 4.28], [7.64, 1.73, 3.34], [9.5, 3.13, 0.85], [5.2, 4.58, 2.31], [3.46, 8.0, 6.94], [1.9, 1.18, 5.93], [2.46, 9.68, 0.04], [7.49, 0.25, 5.53], [7.38, 8.69, 3.8], [9.35, 2.21, 8.71], [6.72, 5.09, 5.78], [9.42, 6.66, 3.84], [9.64, 0.57, 6.63], [6.22, 7.56, 1.89], [10.21, 4.8, 8.04], [4.34, 2.57, 9.07], [4.85, 8.86, 3.33], [8.19, 6.29, 7.54], [1.02, 0.52, 8.23], [5.7, 7.17, 4.91], [2.78, 3.45, 5.54], [2.31, 1.77, 9.74], [0.81, 3.14, 4.24], [3.84, 2.68, 1.23], [4.35, 6.38, 0.86], [2.85, 8.14, 2.08], [8.1, 4.66, 9.64], [9.54, 4.87, 5.52], [3.39, 10.22, 7.87], [1.45, 2.28, 1.67], [6.79, 2.67, 8.83], [7.24, 8.45, 6.73], [4.12, 5.45, 8.72], [3.56, 5.8, 5.91], [3.94, 6.29, 3.45], [7.13, 5.9, 3.43], [5.51, 4.25, 10.19], [8.53, 8.09, 1.72], [9.3, 8.74, 5.38], [0.6, 7.07, 1.98], [1.35, 7.93, 4.25], [7.86, 1.33, 0.32], [6.61, 8.78, 9.99], [1.33, 9.22, 6.24], [4.32, 1.48, 5.2], [4.85, 0.29, 9.85], [0.31, 8.58, 0.14], [5.51, 6.8, 7.27], [2.62, 4.43, 0.22], [9.46, 8.76, 7.97], [7.6, 0.05, 8.36], [6.24, 0.1, 1.82], [1.69, 8.51, 8.41], [2.12, 6.21, 7.89], [0.15, 0.79, 0.19], [0.72, 4.58, 2.23], [2.39, 3.76, 8.04], [6.28, 6.51, 9.5], [8.96, 2.4, 5.22], [2.95, 4.05, 3.05], [2.19, 6.99, 10.18], [8.6, 7.14, 9.82], [4.21, 8.05, 9.26], [6.48, 2.54, 5.5], [5.24, 2.19, 3.04], [8.2, 3.82, 7.19]], "P": [[1.37, 4.91, 6.3], [4.63, 8.82, 1.04], [6.43, 4.85, 8.08], [6.76, 3.78, 3.77], [7.82, 1.75, 7.07], [6.75, 5.62, 1.13], [5.79, 2.02, 0.58], [3.52, 7.89, 4.83], [9.82, 2.08, 2.81], [5.53, 9.18, 7.94], [8.64, 9.54, 10.19], [7.97, 6.87, 5.41], [3.48, 2.03, 7.17], [0.8, 3.34, 9.58], [5.97, 0.35, 4.04], [0.17, 6.93, 8.68], [9.85, 8.82, 3.28], [2.43, 5.91, 1.89]]}}, "density": {"method": "The volume that VASP's r²SCAN gave after the learned potential's quench.", "known_error": "Against 31 measured amorphous metals it was 3% high on average, and its root-mean-square error in a change was 9%.", "g_per_cm3": 8.3}}